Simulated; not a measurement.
{"formula": "LaCO", "space_group": "C2/m", "property": "barrier to an ion's migration", "of": {"ion": "O", "charge": -2, "mechanism": "vacancy", "path": "the easiest that leads in all three directions"}, "method": {"name": "r²SCAN in a supercell, on paths from nudged elastic bands in the learned potential PET-MAD", "program": "The DFT code, with UPET 0.3.1 and ASE 3.30 for the paths", "known_error": "For doubly charged ions in crystals without moments we have compared only four barriers with measurements, which plain r²SCAN missed by 0.1 to 0.3 eV, three of them too low; the highest of those barriers is about 2.7 eV."}, "notes": ["The barrier is the least energy, above the lowest form of one isolated vacancy, at which the hops that were found join into one network in three directions. The energy to make the vacancy, its binding to other defects, and zero-point motion are left out.", "The supercell has 48 atoms and repeats every 9.7 Å, with the crystal's lattice held. The vacancy is made by removing O²⁻, against a uniform background charge, so no polaron goes with it.", "The potential's own figures come from structures that the learned potential PET-MAD relaxed and DFT didn't. The potential was trained on r²SCAN, and has no notion of charge.", "The search follows a limited number of forms and hops, and can miss a lower path.", "Fixed settings of the search for hops, unless a run says otherwise: BFGS relaxes the defect's forms to 0.015 eV/Å or for 150 steps, whichever comes first. Each hop is first relaxed halfway along, in up to 5 of the roomiest ways past the atoms in between. Only hops that may bear on a barrier, and a few more, get a band, by one of those ways. Another way gets one only if its middle lies below that band's top, so a lower way can be missed. A band starts with 5 to 9 images between its ends, and has springs of 1 eV/Å² and the improved tangent. FIRE moves it to 0.3 eV/Å or for 25 steps, and then, with its top image climbing and looser limits for the others, to 0.04 eV/Å or for 80 steps. A band that passes a resting place is split there. A top image that hasn't settled is then moved on its own, by BFGS. A hop is given up if its ends relax to other places, if over 0.12 eV/Å is left on its top image, or if an atom jumps over 2.2 Å between images. In a larger cell BFGS relaxes each form and saddle to 0.01 eV/Å or for 110 steps, with a saddle kept from moving along its unstable mode, or along its band if none is found. It counts as lost there if its fastest atom's distance to one of its 4 nearest neighbours changes by over 0.3 Å. Any band still running 120 minutes into the search is stopped, and so is any relaxation at 180 minutes.", "Fixed settings of the denser bands in PET-MAD: up to 12 hops that still have no saddle, and may decide the easiest path or the barrier that was asked for, get such bands from two starts, and keep the lower. Those have 7 to 35 images between their ends, whatever number the run has set, and springs of 5 eV/Å². FIRE moves them whole for up to 250 steps, and only then do their top images climb, by BFGS. They are given up 220 minutes into the search, and in this potential the search's other two limits on time are 180 minutes longer than usual.", "Fixed settings of DFT's correction of a hop: it takes up to 10 quasi-Newton steps, which start from the potential's force constants and move no atom over 0.2 Å. They end once the next is predicted to change the energy by under 0.02 eV, or 0.06 after the last that is allowed, and that change is added. A saddle whose first forces reach 0.15 eV/Å (rms) is also tested by a step off it, if any step is left.", "The remaining notes are on the crystal's structure and ground state.", "The gap in r²SCAN is typically 20 to 30% too narrow, by our tests."], "caution": "Some of these results are doubtful; see the notes after them.", "values": {"barrier_in_all_three_directions_eV": 4.84, "hops_calculated_in_DFT": [{"between": "two O sites", "length_Å": 6.21, "saddle_above_the_lowest_form_eV": 4.84}], "neighbours_of_the_moving_ion": {"at_the_limiting_saddle": "2 La at 2.15 Å and 4 C at 2.58 to 2.78 Å", "nearest_other_atom_there": "C at 3.49 Å", "nearest_La_there_had_they_not_moved": "2.38 Å", "nearest_La_when_it_is_on_its_lattice_site": "4 at 2.42 Å"}, "by_the_learned_potential_alone": {"barrier_in_all_three_directions_without_size_correction_eV": 4.45, "energies_along_the_limiting_hop_without_size_correction_eV": [0.0, 0.52, 1.55, 2.54, 3.77, 4.45, 3.83, 2.57, 1.64, 0.57, 0.01], "limiting_hop_bows_by_Å": 0.5}}, "structure": {"cell": {"a": 7.087, "b": 4.003, "c": 7.351, "beta": 95.47}, "sites": [["La", "4i", 0.184, 0, 0.2077], ["C", "4i", 0.4594, 0, 0.5718], ["O", "4i", 0.1524, 0, 0.8794]], "relaxed_in": "r²SCAN", "starting_structure": "a calculated one from the Materials Project"}, "ground_state": {"method": "r²SCAN", "program": "dft", "energy_above_hull_meV_per_atom": 34, "magnetic_order": "none"}, "notes_on_the_results": {"notes": ["The path also needs 2 other kinds of hop, with lower saddles, which this calculation left to the potential. The search tries no hop longer than 6.3 Å, and the 4.84 eV hop is nearly that long, so it may have missed a lower path.", "The barrier isn't corrected for the strain between the defect and its periodic copies, which is often worth 0.1 eV. The potential's correction, from a cell of 288 atoms (18.4 Å), wasn't applied, since its energies shift there against each other by up to 0.21 eV, which is more than strain would explain, so the cell's size may matter more than usual. The potential's own barrier is about the same in both cells, at 4.45 and 4.45 eV. By a sum over point charges, the charge's interaction with its copies makes the barrier too high by about 2.3 eV divided by the static permittivity, which wasn't calculated.", "On the potential's vacancy and saddle, r²SCAN found forces of 0.26 eV/Å (rms). Relaxing them in r²SCAN moved atoms by up to 0.15 Å. That took 3 steps for the vacancy and 4 steps for the saddle.", "Of 8 candidate hops, the potential has a finished band for each. With no correction for the cell's size, it has the limiting hop's top at 4.45 eV. The lowest hops that this calculation left to the potential are one of 2.93 Å, with its top at 0.49 eV; one of 2.92 Å in the ac plane, at 0.82 eV; one of 4.00 Å along b, at 1.86 eV.", "The easiest path, which crosses the crystal along b, takes 0.54 eV with a size correction, by a calculation that rests partly on structures which only the potential relaxed.", "The potential's own barrier is rough, as any over 3 eV is, since a potential learns few cells that are so squeezed.", "In the supercell the potential has 0.49 eV for the saddle that limits its own easiest path, and on the same structures, with no atom moved, a second potential, PET-OMat, has 0.57 eV."]}, "run_times": {"this_property": ["The learned potential PET-MAD, relaxations and nudged elastic bands for a vacancy's hops, then single points of the smaller cell in PET-OMat (47 atoms, at least 8 paths, minima and saddles relaxed again with 287 atoms): 7.6 min on 16 vCPUs (AMD EPYC).", "The learned potential PET-MAD, finite-difference Hessian to precondition DFT's steps, 2 runs (47 atoms): 24 to 46 s each on 4 vCPUs.", "r²SCAN single point, 10 runs (47 atoms, 1 k-point, charged cell): 13 to 18 s each on 4 vCPUs (AMD EPYC), summing to 2.5 min.", "Together these used 2.3 vCPU-hours."]}}